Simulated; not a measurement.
{"formula": "NiRh14Al", "space_group": "P4/mmm", "property": "orbital make-up of the electronic states", "method": {"name": "r²SCAN, with Löwdin's projections of the states", "program": "our DFT code", "known_error": "In our tests on 61 crystals, our DFT code and VASP agreed within 0.05 eV on a centre and 1 point on a share nine times in ten, but another choice of orbitals often changes a share by 10 to 60% of itself, and typically moves a centre by 0.1 eV, or by 0.3 for an early metal's d and 0.7 for a metal's p."}, "notes": ["Our DFT code projects the states on free atoms' orbitals, made orthogonal by Löwdin's method, and our own script averages over energy, so counts and shares are approximate.", "A shell's centre is the mean energy of the middle 80% of its filled states, over all its element's atoms, and its marks are the means around their 10% and 90% points. Its count includes its share of the bonds, so a formally empty shell has one too.", "Energies are from the Fermi level, and states are counted down to −12 eV, or −17 for Al 3p. A shell may have gaps between its marks, so its centre is a mean and needn't be a level. Weight in a distant band can pull a mark far out, and the centre too.", "Densities of states are of both spins, and are converged to about 5%, except beside narrow peaks and in dips. Those at the Fermi level are averaged over about 0.1 eV, so beside a steep edge they take in its tail.", "The rest of the states lies in shells that aren't named, such as most elements' outer s, or in no orbital, as between the atoms. Most metals' empty p shells aren't projected on, so their neighbours' counts and shares take in part of that weight.", "The remaining notes are on the crystal's structure and ground state.", "r²SCAN can give a metal moments that are too large, or that the real one lacks, and can choose the wrong order."], "structure": {"cell": {"a": 5.352, "c": 7.576}, "sites": [["Ni", "1a", 0, 0, 0], ["Rh", "1b", 0, 0, 0.5], ["Rh", "1d", 0.5, 0.5, 0.5], ["Rh", "2e", 0, 0.5, 0.5], ["Rh", "2f", 0, 0.5, 0], ["Rh", "8r", 0.2491, 0.2491, 0.2493], ["Al", "1c", 0.5, 0.5, 0]], "relaxed_in": "r²SCAN", "starting_structure": "a calculated one from the Alexandria database"}, "values": {"filled_shells": {"Ni 3d": {"electrons_per_atom": 8.7, "centre_eV": -2.08, "lower_mark_eV": -4.1, "upper_mark_eV": -0.6}, "Rh 4d": {"electrons_per_atom": 8.2, "centre_eV": -3.05, "lower_mark_eV": -5.4, "upper_mark_eV": -0.7}, "Al 3p": {"electrons_per_atom": 2.1, "centre_eV": -4.06, "lower_mark_eV": -6.1, "upper_mark_eV": -1.4}}, "states_at_the_fermi_level_per_eV_per_atom": 1.11, "mean_states_per_eV_per_atom_in_ranges_from_the_fermi_level": {"−1.5 to 0 eV": 1.36, "−0.3 to 0 eV": 1.17, "0 to 0.3 eV": 1.29, "0 to 1.5 eV": 0.92}, "shares_at_the_fermi_level_percent": {"Rh 4d": 88, "Ni 3d": 6, "Al 3p": 1, "the rest": 5}, "states_at_the_fermi_level_per_eV_per_atom_of_its_element": {"Ni 3d": 1.15, "Rh 4d": 1.12, "Al 3p": 0.11}}, "ground_state": {"method": "r²SCAN", "program": "our DFT code", "energy_above_hull_meV_per_atom": 36, "magnetic_order": "ferromagnetic"}, "notes_on_the_results": {"notes": ["Within 1.5 eV of the Fermi level the density of states, per eV and atom and averaged over about 0.1 eV, is highest (1.57) at −1.20 eV. Within 1.5 eV of the Fermi level it is lowest (0.27) at the upper end of that range."]}, "run_times": {"this_property": ["Our DFT code, r²SCAN single point with density of states (16 atoms, 245 k-points, 1,296-point k-mesh for the density of states, spin-polarised): 2.0 min on 16 vCPUs (Intel Xeon)."]}}